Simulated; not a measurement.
{"formula": "CdSnAs2", "space_group": "I-42d", "property": "dilute substitutional solute", "of": {"solute": "Al"}, "method": {"name": "r²SCAN+rVV10 supercell, relaxed in a fixed cell and corrected for its strain", "program": "dft", "known_error": "In pure non-magnetic metals, plain r²SCAN missed 22 measured heats of solution by 0.13 eV on average and up to 0.5, 32 changes of volume by 0.6 Å³ and up to 3.8, with transition metals' the worst, and 18 bindings with a vacancy by 0.07 eV and up to 0.2, and all three heats at saturation were 0.3 to 0.7 eV too high; no compound was checked."}, "notes": ["One atom of Al took the place of one of Sn or Cd or As in a supercell of 48 atoms that repeats every 11.4 Å, and the atoms were relaxed in the fixed cell. Each of three unlike sites was calculated.", "The values leave out spin–orbit coupling."], "caution": "Some of these results are doubtful; see the notes after them.", "structure": {"cell": {"a": 6.116, "c": 11.964}, "sites": [["Cd", "4a", 0, 0, 0], ["Sn", "4b", 0, 0, 0.5], ["As", "8d", 0.2541, 0.25, 0.125]], "relaxed_in": "r²SCAN+rVV10", "starting_structure": "a calculated one from the Materials Project"}, "values": {"heat_of_solution_from_its_element_eV": null, "heat_of_solution_at_saturation_eV": null, "change_of_volume_Å3_per_solute_atom": null}, "ground_state": {"method": "r²SCAN+rVV10", "program": "dft", "energy_above_hull_meV_per_atom": 0, "magnetic_order": "none"}, "notes_on_the_results": {"notes": ["With the Al on Cd, a check fails. It seems to shift the Fermi level of so small a supercell, which can make its energy far too high. So the numbers below are only as calculated, and none counts as a value.", "Its heat of solution on Sn is −0.61 eV, counted from fcc Al (space group Fm-3m), so dissolving it gives off heat. That is for the growth of the host that favours the solute most, with a chemical potential, counted from the element at 0 K, of −0.33 eV for Sn, in equilibrium with solid CdAs₂ from the Materials Project. The heat would be −0.41 eV on Cd and 1.63 eV on As, in the growth that favours each. So those differences needn't be site preferences. The Al prefers the site of Sn to that of Cd by 0.33 eV where the host is grown poorest in Sn, the site of Sn to that of Cd by 0.03 eV where it is poorest in Cd, and the site of Sn to that of Cd by 0.38 eV where it is poorest in As. At saturation the heat on Sn is 0.50 eV, with chemical potentials, counted from the elements at 0 K, of −1.10 eV for Al and −0.31 eV for Sn, in equilibrium with solid AlAs from the Materials Project and solid CdAs from the Materials Project. The higher the heat at saturation, the less dissolves.", "With the Al on Sn, relaxing moves the nearest atoms: 4 As by 0.15 Å inwards. The Al stays on the site, and as nearest neighbours has 4 As at 2.47 Å. By the cell's stress and the host's bulk modulus, each atom of Al would shrink the crystal by 14.0 Å³, or 50% of a mean atom's volume. For the fixed cell's strain, 0.02 eV has been taken off its energy there. This state has no moments, and no run started with one on the solute.", "On As the Al would change the volume by +5.0 Å³, and has 2 Sn at 2.65 Å and 2 Cd at 2.70 Å.", "No site between the atoms was calculated. Each cell was relaxed again after the Al had been pushed 0.3 Å off its place, so that no symmetry could hold it. That gained no more than 0.02 eV. A lower form may still have been missed. Zero-point motion and the entropy of vibrations are left out.", "Only the neutral solute was calculated. The host's bands only touch or overlap slightly, so the real crystal may have a gap, and a charged solute may then cost less.", "The remaining notes are on the crystal's structure and ground state.", "The ground state's bands, in r²SCAN+rVV10, touch or overlap only slightly, and that functional can close a real gap."]}, "run_times": {"this_property": ["Choice of a supercell: 3 s on 16 vCPUs (AMD EPYC).", "r²SCAN+rVV10 single point (8 atoms, 720 k-points): 41 s on 16 vCPUs (AMD EPYC).", "r²SCAN+rVV10 single point, 5 runs: from 35 s (8 atoms, 720 k-points) to 4.0 min (48 atoms, 120 k-points) on 16 vCPUs (AMD EPYC), summing to 12 min.", "r²SCAN+rVV10 relaxation in a fixed cell, 9 runs (48 atoms, 12 k-points): from 49 s (4 steps) to 70 s (5 steps) on 16 vCPUs (AMD EPYC), summing to 8.8 min.", "Together these used 5.8 vCPU-hours.", "Its runs, timed or not, include those on the perfect crystal, but not any shared ones behind its elements' energies and its competing phases."]}}